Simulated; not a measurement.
{"formula": "Ti6VTe2", "space_group": "P-62m", "property": "electric field gradients and quadrupole couplings", "method": {"name": "r²SCAN", "program": "dft", "known_error": "In our tests on 74 crystals, none a known magnet or with a U, 83 quadrupole couplings lay typically 10% from the measured ones, but small ones can be far off, and in four salts with nearly degenerate d orbitals Fe's Mössbauer splittings were mostly 1.6 to 3 times too large."}, "notes": ["The gradients are for atoms at rest. Vzz is the tensor's principal value of largest size. A coupling is the size of eQVzz/h, for the isotope's tabulated quadrupole moment Q (Stone, IAEA, INDC(NDS)-0833, 2021). A site's number counts its element's sites in the structure's order.", "Spin–orbit coupling is left out, which can move the gradients at and beside Te. In our tests it moved some heavy elements' by next to nothing, and Bi's in Bi₂Se₃ by over half.", "The gradients are those of the magnetic state, whose order, uneven filling of the orbitals or slight distortion can give a site a gradient or an asymmetry that the structure's symmetry forbids. Where it makes a site's atoms differ, the largest is given. An NQR line leaves out the hyperfine field of that order, which would split it.", "The remaining notes are on the crystal's structure and ground state.", "r²SCAN can give a metal moments that are too large, or that the real one lacks, and can choose the wrong order."], "caution": "Some of these results are doubtful; see the notes after them.", "values": {"sites": {"Ti1": {"Vzz_1e21_V_per_m2": -4.82, "asymmetry": 0.54, "isotope": "49Ti", "quadrupole_coupling_size_MHz": 28.8, "highest_NQR_line_MHz": 5.99}, "Ti2": {"Vzz_1e21_V_per_m2": -0.97, "asymmetry": 0.47, "isotope": "49Ti", "quadrupole_coupling_size_MHz": 5.78, "highest_NQR_line_MHz": 1.21}, "V": {"Vzz_1e21_V_per_m2": 3.98, "asymmetry": 0.0, "Vzz_axis": "along c", "isotope": "51V", "quadrupole_coupling_size_MHz": 5.01, "highest_NQR_line_MHz": 1.07}, "Te": {"Vzz_1e21_V_per_m2": -4.11, "asymmetry": 0.0}}}, "structure": {"cell": {"a": 7.273, "c": 3.535}, "sites": [["Ti", "3f", 0.3953, 0, 0], ["Ti", "3g", 0.7548, 0, 0.5], ["V", "1a", 0, 0, 0], ["Te", "2d", "1/3", "2/3", 0.5]], "relaxed_in": "r²SCAN", "starting_structure": "a calculated one from the Alexandria database"}, "ground_state": {"method": "r²SCAN", "program": "dft", "energy_above_hull_meV_per_atom": 67, "magnetic_order": "ferromagnetic", "kind_of_order_is_decided_in_this_method": false}, "notes_on_the_results": {"notes": ["By Löwdin's projections, V's d orbitals hold 4.06 electrons, and dxy + dx²−y² − (dxz + dyz)/2 − dz² is +0.01, with z along the axis of Vzz. These counts move charge from anions to cations, so they compare only between sites with like neighbours, and to about 0.03 electron. A positive imbalance makes Vzz more positive, but uneven p orbitals, which aren't counted, often outweigh it.", "At Ti1, Ti2 and Te, a coarser mesh of k-points may change the gradient by up to a quarter, or by 0.04 × 10²¹ V/m² where it is small.", "The remaining notes are on the crystal's structure and ground state.", "The magnetic order is undecided, since the lowest states are too close to rank with confidence."]}, "run_times": {"this_property": ["r²SCAN single point with electric field gradients, 2 runs (9 atoms, spin-polarised): 1.9 min (3,312 k-points) and 2.1 min (1,458 k-points) on 16 vCPUs.", "r²SCAN single point (9 atoms, 1,024 k-points, spin-polarised): 84 s on 16 vCPUs (AMD EPYC).", "Together these used 85 vCPU-minutes."]}}